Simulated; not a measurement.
{"formula": "SrLa3Co8P8", "space_group": "P4/mmm", "property": "relaxed structure and formation energy", "method": {"name": "r²SCAN", "program": "dft", "known_error": "On magnetic metals in our tests, it missed measured formation enthalpies by 0.08 eV per atom and volumes by 2% on average. Its competing phases and elements may have used any of our builds. Put on one zero, their energies agreed within 0.13 meV per atom in nine of ten, but about one magnetic run in fifty ended in another state."}, "notes": ["A learned potential took the relaxation's first steps, and DFT finished it. No distortion of lower symmetry was looked for, except any that an order of spins or orbitals brings, so the crystal may be unstable against one.", "The hull is built from a list of measured and predicted phases of these elements, in the same method. Most of those were relaxed by a learned potential and then loosely by DFT, which in a few left the potential's cell as it was.", "In our tests the cohesive energies of 22 transition metals missed by 0.4 eV per atom on average, and a compound carries its elements' errors in proportion.", "The states at the Fermi level are averaged over about 0.1 eV.", "A label such as La1 counts that element's sites, in the structure's order.", "Our list of phases has no other structure of this formula, so none was compared.", "r²SCAN puts the magnetic metals Cr, Fe and Co too low in energy beside many of their compounds, so one that has been made can seem unstable, most of all where that element is among its competing phases. In our tests, the formation energies of CoSb, Co₂P, Zr₂Co, HfCo₂, FeGe, FeSi and Cr₃Si lay about 0.1 to 0.2 eV per atom above measured ones, but those of Pt's alloys with Cr or Fe (CrPt₃, FePt, FePt₃ and Fe₃Pt) lay about as far below.", "r²SCAN can give a metal moments that are too large, or that the real one lacks, and can choose the wrong order."], "caution": "Some of these results are doubtful; see the notes after them.", "values": {"formation_energy_eV_per_atom": -0.966, "energy_above_hull_meV_per_atom": 2, "cohesive_energy_eV_per_atom": 4.89, "band_gap_eV": 0.0, "states_at_fermi_level_per_eV_per_atom": 0.54, "unenhanced_sommerfeld_coefficient_mJ_per_K2_per_mol_of_atoms": 1.28, "density_g_per_cm3": 6.32, "volume_Å3_per_atom": 16.08, "magnetic_order": "ferromagnetic", "kind_of_order_is_decided_in_this_method": false, "net_moment_μB_per_formula_unit": 5.29, "dimensions_of_bonding": 3, "is_polar": false, "nearest_neighbours_Å": {"Co–P": 2.2, "La–P": 3.14, "Sr–P": 3.2}, "neighbours": {"Sr": "8 P at 3.20 Å [SrP₈ cube]", "La1 and La2": "8 P at 3.14 to 3.18 Å, 8 Co at 3.33 to 3.37 Å and 4 La at 3.80 Å [LaP₈ cube; 2 more P at 3.83 to 3.89 Å]", "Co1": "4 P at 2.20 Å, 4 Co at 2.69 Å and 2 La at 3.37 Å [CoP₄ tetrahedron, angles 104 to 120°]", "Co2": "4 P at 2.20 Å, 4 Co at 2.69 Å and 4 La (2 at 3.33 and 2 at 3.35 Å) [CoP₄ tetrahedron, angles 105 to 120°]", "P1, P2 and P4": "4 Co at 2.20 Å and 4 La at 3.14 to 3.18 Å", "P3": "4 Co at 2.20 Å and 4 Sr at 3.20 Å"}, "shortest_distances_of_other_pairs_Å": {"Sr–Co": 3.42, "Sr–Sr": 3.8}, "lowest_mixture_of_other_formulas": [{"formula": "LaCo2P2", "space_group": "I4/mmm", "share_of_atoms": 0.75, "formation_energy_eV_per_atom": -1.01, "structure_is_from": "the Materials Project"}, {"formula": "SrCo2P2", "space_group": "I4/mmm", "share_of_atoms": 0.25, "formation_energy_eV_per_atom": -0.845, "structure_is_from": "the Materials Project"}], "energy_above_that_mixture_meV_per_atom": 2}, "structure": {"cell": {"a": 3.804, "c": 22.229}, "sites": [["Sr", "1a", 0, 0, 0], ["La", "1b", 0, 0, 0.5], ["La", "2h", 0.5, 0.5, 0.2532], ["Co", "4i", 0, 0.5, 0.1278], ["Co", "4i", 0, 0.5, 0.376], ["P", "2g", 0, 0, 0.1772], ["P", "2g", 0, 0, 0.3261], ["P", "2h", 0.5, 0.5, 0.0783], ["P", "2h", 0.5, 0.5, 0.4257]], "relaxed_in": "r²SCAN", "before_relaxation": {"source": "a guess, made by putting other elements into another crystal's structure, and relaxing or resizing it with learned potentials", "space_group": "P4/mmm", "cell": {"a": 3.796, "c": 22.452}, "sites": [["Sr", "1a", 0, 0, 0], ["La", "1b", 0, 0, 0.5], ["La", "2h", 0.5, 0.5, 0.2549], ["Co", "4i", 0, 0.5, 0.1294], ["Co", "4i", 0, 0.5, 0.3773], ["P", "2g", 0, 0, 0.1786], ["P", "2g", 0, 0, 0.3276], ["P", "2h", 0.5, 0.5, 0.08], ["P", "2h", 0.5, 0.5, 0.4267]]}}, "notes_on_the_results": {"notes": ["Through its 8 P, Sr shares faces with 4 Sr, edges with 4 Sr and 8 Co, and corners with 16 Co. Through its 8 P, each La shares faces with 4 La, edges with 4 La and 8 Co, and corners with 16 Co. Through its 4 P, Co1 shares edges with 2 Sr, 2 La and 4 Co, and corners with 4 Sr, 4 La and 4 Co (Co–P–Co 120°). Through its 4 P, Co2 shares edges with 4 La and 4 Co, and corners with 8 La and 4 Co (Co–P–Co 120°).", "The formation energy is relative to fcc Sr (ferromagnetic in r²SCAN, unlike the real metal; the moments lower that metal by about 8 meV per Sr atom), double hcp La, ferromagnetic fcc Co (lower in r²SCAN than its usual form) and black P (measured enthalpies usually start from red P or else from white P, which lies higher).", "The relaxed crystal is itself among the listed phases, one built by analogy with a form of La₃PrCo₈P₈.", "The magnetic order is undecided, since the lowest states are too close to rank with confidence."]}, "run_times": {"relaxation_and_ground_state": ["The learned potential PET-OMat, first guess at the structure, which DFT may not use (20 atoms): 10 s on 4 vCPUs (AMD EPYC).", "r²SCAN single point, 11 runs (20 atoms): from 15 s (98 k-points, light settings) to 62 s (98 k-points, spin-polarised, light settings) on 4 vCPUs (AMD EPYC), summing to 7.1 min.", "r²SCAN single point, 58 runs: from 12 s (20 atoms, 128 k-points, spin-polarised, light settings) to 99 s (40 atoms, 196 k-points, spin-polarised) on 16 vCPUs (AMD EPYC), summing to 27 min.", "r²SCAN relaxation, 8 runs: from 20 s (20 atoms, 128 k-points, 6 steps) to 79 s (40 atoms, 64 k-points, spin-polarised, 6 steps) on 16 vCPUs (AMD EPYC), summing to 7.0 min.", "r²SCAN single point, 2 runs (20 atoms, 98 k-points, spin-polarised, light settings): 5.8 to 5.9 min each on 4 vCPUs (AMD EPYC).", "r²SCAN single point, 2 runs (20 atoms, 98 k-points, spin-polarised, light settings): 7.0 to 9.5 min each on 16 vCPUs (AMD EPYC).", "r²SCAN single point with band energies (20 atoms, 392 k-points, bands at 96 k-points, spin-polarised): 54 s on 16 vCPUs (AMD EPYC).", "Together these used 15 vCPU-hours."]}}